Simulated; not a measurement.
{"property": "adsorption energy", "adsorbate": "SF6", "adsorbate_name": "sulfur hexafluoride", "adsorbate_formula": "F6S", "surface": "bare RuAl(110)", "series": ["Adsorption of fluorinating gases on bare RuAl(110), changing the gas", "Adsorption of compounds of S on bare RuAl(110), changing the ligands", "Adsorption of the compounds MF6 on bare RuAl(110), changing the central atom M", "Adsorption of SF6 on bare silicides and aluminides, changing the compound"], "definition": "The energy of the slab with one adsorbate, less those of the relaxed clean slab and the free adsorbate, so that a negative one means binding. It has no zero-point, thermal or spin–orbit term.", "method": "Plane-wave PAW DFT, with a dipole correction and Gaussian smearing of 0.2 eV, extrapolated to none. r²SCAN+rVV10 relaxed the slabs at a cutoff of 570 eV with a shifted 2×2 mesh, and their energies are single points with a Γ-centred 3×3 mesh. rev-vdW-DF2 and vdW-DF2 each relaxed the lowest structure and its references again, with no search of its own (so a looser form may be lower in it) and with the slab scaled to its own lattice, at 510 eV (570 for vdW-DF2). The free adsorbate is in a box, at Γ with 0.01 eV of smearing. The DFT code's cutoffs are the middle of a smooth edge, and its single points have its search for lower electronic states. The slab's runs have no spin, though r²SCAN+rVV10 would lower the clean one's free energy at this smearing by 0.04 eV by making it magnetic, which is probably an artefact.", "slab": "The slab was cut from the bulk crystal, with 4 atomic layers. The lowest 2 are held at the bulk's places. Its cell has 32 Ru and 32 Al, and one adsorbate on one side, which is 1.00 per nm².", "search": "The learned potential PET-MAD with D3 and another learned potential proposed poses from 240 starts and 48 further moves. DFT took a few steps in 12 trials, and went on to relax 7. The search was for the whole molecule, and didn't look for its reactions, whose products may lie much lower. Starts were put in contact, so a barrier may lie between the gas and a structure here.", "known_errors": "Against 16 measured energies of NH₃ and small organic molecules on Cu, Ag, Au and Pt, r²SCAN+rVV10 failed our check. It missed them by 0.22 eV on average (31% of their mean), always binding too strongly, and changes between like cases by 0.22 eV (42%). The other methods' errors in the energies were 11% in rev-vdW-DF2, 34% in vdW-DF2 and 55% in RPBE (4 cases). None of those adsorbates had F. Against the RPA on its own structures, on Cu, Ru, Mo and TiN, r²SCAN+rVV10 bound molecules more strongly by 0.42 eV on average (44%, in 38 cases), and atoms and radicals by 0.45 eV (12%, in 17). rev-vdW-DF2 did so by 21% and 13%. In 70 random cases, two searches that were at least as thorough as this one differed by over 0.05 eV in five (by up to 1.2 eV, or about 50%), and in a sixth only one of them found a minimum with the molecule whole. So a lower structure is missed in a few per cent or more. In 25 cases, 1.3 to 2 times the area moved the energy by 0.02 eV on average (1%), and 0.19 at most. On ten metallic faces two more held layers moved CO's and O's energies by 0.06 eV on average (2%), and by 0.13 at most.", "adsorption_energy_eV": {"r²SCAN+rVV10": -0.28, "rev-vdW-DF2": -0.21, "vdW-DF2": null}, "why_null": {"vdW-DF2": "It didn't keep this form in that functional. It is split into F3S (with no bond to the surface), 2 × F (bonded to the surface's Ru) and F (bonded to the surface's Al). Within the adsorbate 3 S–F bonds opened."}, "agreement": "The 2 functionals agree on the sign. They span 0.07 eV, or 25% of r²SCAN+rVV10's value.", "lower_product_from_another_start": {"about": "So in r²SCAN+rVV10 the whole adsorbate is at best metastable. The barrier to this wasn't calculated and may be high, and other products may lie lower.", "binding": "It is split into F3S (bonded to the surface's Ru), 2 × F (bonded to the surface's Al and Ru) and F (bonded to the surface's Al). Within the adsorbate 3 S–F bonds opened.", "energy_from_the_same_zero_eV": {"r²SCAN+rVV10": -5.84, "rev-vdW-DF2": -5.8, "vdW-DF2": -6.6}}, "in_r²SCAN+rVV10": {"geometry": {"about": "A bond here is a distance within 0.4 Å of the sum of two covalent radii, or 0.3 Å with H.", "binding": "No atom of it is within bonding distance of the surface, and it has no ordinary hydrogen bond.", "pair_that_comes_nearest_to_a_bond_ang": {"adsorbate F to surface Ru": 3.02}, "height_of_its_lowest_F_over_the_outermost_Al_and_Ru_ang": 3.0, "its_most_changed_bonds_free_and_adsorbed_ang": {"S–F": [[1.574, 1.584], [1.574, 1.582], [1.574, 1.572], [1.574, 1.576]]}, "largest_move_in_the_slab_but_for_H_ang": {"Al": 0.02}, "shortest_distance_to_its_periodic_images_ang": 8.13}, "parts_of_the_energy_eV": {"straining_the_slab": 0.0, "straining_the_adsorbate": 0.0, "joining_the_two_in_those_shapes": -0.28}, "rVV10's_term_within_the_whole_eV": -0.22, "bader_charges_e": {"net_on_the_adsorbate's_atoms": -0.07}, "dipole_of_the_free_adsorbate_debye": 0.0, "work_function_clean_and_covered_eV": [4.82, 4.65], "d_band_centre_of_the_clean_site_from_the_fermi_level_eV": {"Ru": -0.92}, "structure": {"about": "In Å, from the slab's nearest atom, with z along the outward normal.", "cell_ang": [[11.907, 0.0, 0.0], [-5.954, 8.42, 0.0], [0.0, 0.0, 27.0]], "adsorbate": ["S -1.40 -0.35 4.06", "F -2.54 0.08 3.05", "F -1.39 1.10 4.65", "F -0.30 0.08 3.00", "F -2.49 -0.78 5.11", "F -1.41 -1.80 3.45", "F -0.26 -0.78 5.05"], "nearest_atoms_of_the_slab": ["Ru 0.00 0.00 0.00", "Ru -2.97 0.00 0.00", "Al -1.48 -2.11 -0.02", "Al -1.48 2.11 -0.02", "Al 1.49 2.10 -0.01", "Al 1.49 -2.10 -0.01", "Al -4.46 2.10 -0.01", "Al -4.46 -2.10 -0.01", "Ru 0.01 -4.21 -0.01", "Ru 2.99 0.00 -0.01"]}}, "as_the_other_functionals_relaxed_it": {"rev-vdW-DF2": {"lattice_longer_by_percent": 0.5, "distance_from_its_F_to_Ru_ang": 3.18}}, "orbital_levels_from_the_vacuum_eV": {"about": "An empty level within 1.2 eV of the vacuum is left out.", "r²SCAN+rVV10": {"free_adsorbate": {"highest_filled": -10.69, "lowest_empty": -2.46}}}, "runs_below": "They are those on the slab with its adsorbate, and any that ran out of memory. The references' had like inputs, and are left out with their warnings. The first steps were stopped after six on purpose, which the DFT code can call a failure.", "run_times": ["relaxations with a learned potential, and not DFT (71 atoms): 39 s on one shared H100.", "search for poses with the learned potential PET-MAD-S 1.6.0 and D3 (71 atoms): 635 s on 16 vCPUs (AMD EPYC).", "r²SCAN+rVV10 first steps from several poses in the DFT code, 4 runs (71 atoms): 243 to 895 s each on 8 vCPUs (AMD EPYC, Intel Xeon).", "r²SCAN+rVV10 relaxation, 5 runs (71 atoms): 52 to 523 s each on 8 vCPUs (AMD EPYC, Intel Xeon).", "r²SCAN+rVV10 single point, 4 runs (71 atoms): 244 to 555 s each on 8 vCPUs (AMD EPYC, Intel Xeon).", "rev-vdW-DF2 relaxation, 2 runs (71 atoms): 118 to 161 s each on 8 vCPUs (AMD EPYC).", "rev-vdW-DF2 single point, 2 runs (71 atoms): 50 to 78 s each on 8 vCPUs (AMD EPYC, Intel Xeon).", "vdW-DF2 relaxation, 2 runs (71 atoms): 242 to 417 s each on 8 vCPUs (AMD EPYC, Intel Xeon).", "vdW-DF2 single point, 2 runs (71 atoms): 93 to 136 s each on 8 vCPUs (Intel Xeon)."]}